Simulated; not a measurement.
{"step": "Al(iPr-amd)(CH3)2* → Al(CH3)2* + iPr-amd*", "abbreviations": {"iPr-amd": "N,N'-diisopropylacetamidinate, C8H17N2"}, "face": "Cu(111)", "about": "Part of a network of reactions for the thermal atomic layer deposition of Cu on itself. The slab was cut from the crystal at rev-vdW-DF2's lattice (a = 3.608 Å), and is 6.2 Å thick, with its lowest 50% of atoms held. In rev-vdW-DF2's tests of this slab with Cl, CO and an adatom, a finer k-mesh than the energies' moved an energy of adsorption by up to 0.02 eV (1.4%), a wider cell (where the site was the same) by 0.03 eV (2.2%), and more held layers by 0.04 eV (3.0%), where the percentages are of those energies' mean size.", "method": "Plane-wave PAW DFT in our DFT code. rev-vdW-DF2 made the structures and vibrations, from starts that learned potentials proposed, and r²SCAN+rVV10, optB88-vdW and RPBE are single points on those structures. optB88-vdW is close kin to rev-vdW-DF2, so their agreement shows little, and RPBE has no dispersion, so it binds large fragments too weakly. A star marks what is adsorbed. Each fragment is alone in its cell on a clean face, where a film that grows is crowded and rough. Energies are electronic, with no zero-point energy unless they say so. The slab is Cu100, with its lowest 50 atoms held, in a cell of 1.41 nm² by 25 Å, with a dipole correction. Its k-mesh is 2×2 shifted for structures and 3×3 shifted for energies, which are extrapolated from a Gaussian smearing of 0.2 eV. Each energy had a search for lower electronic states. rev-vdW-DF2's also tested for a magnet, and the other methods have spin only where it found one. Wavenumbers are with the slab held still, so by the reduced mass the stretch of a bond to one of its atoms is too low, by up to about half where that atom is much the lighter. Reactants and products are each at their lowest found, and apart, from runs that aren't among those timed here. Free molecules and solids were relaxed in rev-vdW-DF2 too, in cells and meshes of their own, and each method has one cutoff for them and the slab. Atoms count as bonded within 1.22 times the sum of their covalent radii plus 0.1 Å, and hollows of different stacking aren't told apart.", "search": "The learned potential PET-MAD began 32 scans, and refined the lowest, which it also tried at 24 other places. Another learned potential climbed from 32 copies of the lowest tops. DFT tried 2 of the lowest paths, and a lower one may exist. Moves between sites and conformers are taken to be faster than the step. One calculator jumped between all these structures, which is the likely cause of any warning on its trajectory's energy.", "known_errors": ["Against 15 barriers of small molecules on Ru, Rh, Ir and NiAl, derived from measurements (three are those of functionals that match molecular beams, one of them RPBE), the mean absolute error was 0.41 eV (46% of the mean size) in rev-vdW-DF2, 0.50 (55%) in r²SCAN+rVV10, 0.35 (39%) in optB88-vdW and 0.16 (18%) in RPBE. On average rev-vdW-DF2 put the 7 from the gas 0.56 eV (77%) too low, the 5 splittings on the surface 0.29 eV (31%) too low and the 3 recombinations 0.28 eV (22%) too high. In rev-vdW-DF2, 29 differences between them of over 0.2 eV (0.87 on average) were 58% off, and 86% had the right sign. So rev-vdW-DF2 missed our pass mark (0.2 eV and 25%, with differences under 50% off and 85% right in sign). RPBE met it. Trends between faces are barely tested. No measured case had a halogen, a precursor or a large ligand, or was on Mo or a silicide.", "In all 26 whole reactions that were checked against tabulated enthalpies (of metal halides, carbonyls and RuO₄), all four methods put the way from the gaseous precursor to the film too far uphill, by a mean 1.6 to 1.9 eV a molecule (47% to 57% of the mean size). Their spread doesn't show this error, and how it's shared among the steps is unknown.", "A random 162 steps were searched again on PET-MAD alone, about three times as hard and from another seed. In rev-vdW-DF2 its top was over 0.1 eV lower (about 14% of a typical barrier) in 24, and that much higher in 11. Only 10 of the lower ones were converged saddles that lead to the products, and those were at most 0.5 eV lower.", "As a test of the program alone, VASP made r²SCAN+rVV10 single points on the same structures for 1099 steps of smaller fragments without spin. Its barriers differed from our DFT code's by a mean 0.004 eV (0.6% of their mean size), and by at most 0.03."], "outcome": "The top is a saddle that was converged on DFT's forces, with a negative curvature along its mode. DFT relaxations from its two sides gave the structures before and after it. Those could stop at 0.05 eV/Å, so either may be a shelf and no true minimum.", "top_above_the_reactants_eV": {"rev-vdW-DF2": 0.85, "r²SCAN+rVV10": 0.68, "optB88-vdW": 0.94, "RPBE": 1.73, "range": "1.05 eV, 100% of their mean size (0.26 eV without RPBE)"}, "top_above_the_free_molecule_eV": {"rev-vdW-DF2": -0.09, "r²SCAN+rVV10": -0.55, "optB88-vdW": -0.24, "RPBE": 2.31, "range": "2.86 eV, 359% of their mean size (0.46 eV without RPBE)", "signs": "differ, but only by RPBE's"}, "reaction_energy_eV": {"rev-vdW-DF2": 0.74, "r²SCAN+rVV10": 0.55, "optB88-vdW": 0.86, "RPBE": 1.27, "range": "0.72 eV, 84% of their mean size (0.31 eV without RPBE)", "signs": "agree"}, "rates": {"about": "By transition-state theory, at kT/h over the highest in free energy of the top and the two sides, with no tunnelling, diffusion or count of equivalent paths. Where two fragments meet, a constant is per site, and is to be multiplied by both coverages. The adsorbate's atoms vibrate harmonically on a rigid slab, with imaginary modes and those under 50 cm⁻¹ raised to that, which understates the entropy of what is loosely bound.", "°C": [200, 300, 400], "forward": {"rev-vdW-DF2_zero_point_change_to_the_top_eV": 0.0, "rev-vdW-DF2_prefactor_over_the_top_at_300_°C_per_s": "1.9e+11", "log10_rate_constant_per_s": {"rev-vdW-DF2": [2.2, 3.8, 4.9], "r²SCAN+rVV10": [4.1, 5.3, 6.2], "optB88-vdW": [1.3, 3.0, 4.3], "RPBE": [-7.1, -3.9, -1.6], "range": [11.2, 9.2, 7.8], "range_without_RPBE": [2.8, 2.3, 1.9]}}, "backward": {"rev-vdW-DF2_zero_point_change_to_the_top_eV": 0.03, "rev-vdW-DF2_prefactor_over_the_top_at_300_°C_per_s": "3.8e+10", "log10_rate_constant_per_s": {"rev-vdW-DF2": [9.0, 9.3, 9.4], "r²SCAN+rVV10": [8.9, 9.2, 9.3], "optB88-vdW": [9.5, 9.6, 9.7], "RPBE": [5.4, 6.2, 6.9], "range": [4.1, 3.4, 2.8], "range_without_RPBE": [0.6, 0.4, 0.4]}}, "from_the_gas": {"about": "Of an ideal gas that is trapped at every collision, and then either leaves or takes this step, on 15 sites a nm².", "collisions_per_site_and_s_at_10_Pa": [5700.0, 5200.0, 4800.0], "log10_chance_per_collision": {"rev-vdW-DF2": [-6.4, -6.5, -6.5], "r²SCAN+rVV10": [-1.5, -2.4, -3.0], "optB88-vdW": [-4.8, -5.2, -5.4], "RPBE": [-32.0, -27.6, -24.4], "range": [30.5, 25.2, 21.4], "range_without_RPBE": [4.9, 4.1, 3.5]}}}, "in_rev-vdW-DF2": {"apart": {"Al(iPr-amd)(CH3)2*": "no bond to the slab", "Al(CH3)2*": "Al to 3 Cu", "iPr-amd*": "N to 1 Cu (×2)"}, "along_the_path": {"before": {"eV_against_the_top_on_the_structures_mesh": -0.45, "parting_Al1–N26_Å": 1.99, "bonded": "Al to 3 Cu; N to 1 Cu (×2)"}, "top": {"eV_against_the_top_on_the_structures_mesh": 0.0, "parting_Al1–N26_Å": 3.08, "bonded": "Al to 3 Cu; N to 1 Cu (×2)"}, "after": {"eV_against_the_top_on_the_structures_mesh": -0.17, "parting_Al1–N26_Å": 4.4, "bonded": "Al to 3 Cu; N to 1 Cu (×2)"}}, "at_the_top": {"bonds_to_the_slab_Å": {"Al1–Cu(s)": [2.55, 2.61, 2.7], "N15–Cu(s)": [1.99], "N26–Cu(s)": [2.02]}, "own_bonds_Å": {"Al1–C2": 1.99, "Al1–C6": 1.98, "C10–C14": 1.51, "C14–N15": 1.33, "N15–C16": 1.48, "C16–C18": 1.53, "C16–C22": 1.53, "C14–N26": 1.35, "N26–C27": 1.49, "C27–C29": 1.53, "C27–C33": 1.54}, "bader_charge_e": 0.02, "bader_charges_e": {"Al1": 1.92, "C2": -0.69, "C6": -0.7, "C10": 0.02, "C14": 1.0, "N15": -1.1, "C16": 0.33, "C18": 0.01, "C22": 0.02, "N26": -1.1, "C27": 0.33, "C29": 0.01, "C33": 0.02}, "work_function_eV": {"clean": 5.04, "with_it": 4.13}, "d_band_centre_of_the_bonded_atoms_when_clean_eV": -2.45, "largest_move_of_a_slab_atom_Å": 0.28, "wavenumbers_cm-1": "72i 41 45 55 61 76 87 96 103 116 128 139 142 147 163 172 181 188 193 205 213 221 244 278 310 313 338 387 398 427 437 451 538 558 571 583 590 633 646 693 697 757 785 853 891 893 900 921 926 985 1007 1019 1087 1109 1112 1118 1134 1145 1153 1158 1260 1280 1289 1309 1338 1346 1348 1363 1367 1380 1383 1387 1394 1398 1403 1411 1419 1423 1428 1440 1442 1446 1453 1466 1479 2669 2799 2856 2900 2913 2921 2941 2957 2964 2970 2978 2988 2992 2999 3004 3005 3017 3018 3024 3045 3047 3052 3139", "structure_Å": "Al1 0.00 0.00 2.15; C2 0.58 1.67 3.08; H3 -0.05 2.49 2.72; H4 0.44 1.58 4.17; H5 1.63 1.96 2.88; C6 -1.04 -1.26 3.27; H7 -2.08 -0.89 3.28; H8 -0.68 -1.27 4.31; H9 -1.07 -2.29 2.89; C10 1.99 -3.10 4.39; H11 1.47 -2.26 4.85; H12 3.03 -3.09 4.74; H13 1.53 -4.02 4.76; C14 1.92 -2.99 2.88; N15 1.32 -3.93 2.16; C16 0.74 -5.16 2.75; H17 0.39 -5.72 1.85; C18 1.78 -6.11 3.36; H19 1.34 -7.11 3.46; H20 2.14 -5.80 4.36; H21 2.65 -6.19 2.70; C22 -0.54 -4.97 3.57; H23 -0.94 -5.96 3.83; H24 -0.40 -4.40 4.50; H25 -1.30 -4.45 2.96; N26 2.43 -1.89 2.28; C27 3.43 -1.01 2.97; H28 3.57 -0.19 2.24; C29 4.79 -1.69 3.12; H30 5.14 -2.12 2.16; H31 4.78 -2.51 3.85; H32 5.55 -0.95 3.44; C33 3.03 -0.32 4.29; H34 3.58 0.63 4.36; H35 1.96 -0.08 4.33; H36 3.29 -0.92 5.17; Cu(s) 1.18 0.54 -0.04; Cu(s) -1.37 0.54 -0.01; Cu(s) -0.12 -1.63 0.01; Cu(s) 1.18 -3.88 0.17; Cu(s) 2.45 -1.67 0.28"}}, "notes": ["Whatever has over nine atoms other than H is in a wider cell than the rest. Each energy is taken against its own cell's clean slab.", "In RPBE the reactant lies above the free molecule at this structure, so that method's rates here mean little.", "No barrier was sought between the gas and its adsorbed state."], "run_times": ["a search for a fragment's poses with the learned potential PET-MAD (136 atoms): 1,948 s on 16 vCPUs (Intel Xeon).", "a search for a step's saddles with the learned potential PET-MAD (136 atoms): 2,538 s on 16 vCPUs (AMD EPYC).", "rev-vdW-DF2 search for a saddle and its ends in our DFT code, with the learned potential PET-MAD choosing the steps (136 atoms): 2,431 s on 16 vCPUs (Intel Xeon).", "rev-vdW-DF2 relaxation of a slab in our DFT code (100 atoms): 52 s on 16 vCPUs (AMD EPYC).", "rev-vdW-DF2 single point on a slab in our DFT code, with a search for lower electronic states, 2 runs (100 atoms): 39 to 812 s each on 16 vCPUs (AMD EPYC, Intel Xeon).", "r²SCAN+rVV10 single point on a slab in our DFT code, with a search for lower electronic states, 2 runs (100 to 136 atoms): 264 to 956 s each on 16 vCPUs (AMD EPYC, Intel Xeon).", "optB88-vdW single point on a slab in our DFT code, with a search for lower electronic states, 2 runs (100 to 136 atoms): 194 to 231 s each on 16 vCPUs (Intel Xeon).", "RPBE single point on a slab in our DFT code, with a search for lower electronic states, 2 runs (100 to 136 atoms): 118 to 140 s each on 16 vCPUs (AMD EPYC, Intel Xeon).", "searches for saddles and their ends with a learned potential, and not DFT (136 atoms): 24 s on one shared H100.", "a run of our DFT code that needed more memory (136 atoms): 672 s on 16 vCPUs (AMD EPYC).", "rev-vdW-DF2 single point on a slab in our DFT code, with a search for lower electronic states (136 atoms): 426 s on 32 vCPUs (Intel Xeon).", "rev-vdW-DF2 force constants of an adsorbate by finite differences in our DFT code, 6 runs (136 atoms): 1,266 to 3,040 s each on 16 vCPUs (AMD EPYC, Intel Xeon)."]}